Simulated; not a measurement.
{"formula": "Cd2TeS", "space_group": "I-42d", "property": "refractive index and optical absorption", "method": {"name": "r²SCAN+rVV10 by independent particles, moved to HSE06's gap, without excitons, local fields, phonons or spin–orbit coupling", "program": "dft", "known_error": "In our tests on 54 crystals with direct gaps over 1.2 eV, it missed the refractive index measured below the gap by 3% on average, while Abbe numbers were about a quarter too high, and absorption near the edge was often only half the measured."}, "notes": ["If p, d or f levels of Te form a band edge, spin–orbit coupling mixes them, which can shrink the spread between polarisations.", "The onsets share the error of HSE06's gap. In our tests on 150 semiconductors to which it gave 1 to 4 eV, HSE06 missed the measured gap by 0.3 eV on average, and was up to about 1 eV too narrow in ionic ones.", "The remaining notes are on the crystal's structure and ground state.", "Without spin–orbit coupling, a narrow gap in r²SCAN+rVV10 of a compound of Sb, Te, Hg or Tl can be too wide as well as too narrow.", "With spin–orbit coupling a gap in r²SCAN+rVV10 is usually too narrow, so it needn't be nearer the real one than the gap without."], "caution": "Some of these results are doubtful; see the notes after them.", "values": {"refractive_index_at_long_wavelengths": 2.53, "electronic_permittivity": 6.39, "refractive_index_at_589_nm": 2.8, "refractive_index_at_589_nm_by_polarisation": {"across c": 2.81, "along c": 2.78}, "birefringence_at_long_wavelengths": 0.003, "birefringence_at_589_nm": 0.035, "abbe_number": null, "onset_of_direct_absorption_at_1_per_μm_eV": 1.76, "onset_above_band_gap_eV": 0.12, "onset_of_direct_absorption_at_10_per_μm_eV": 2.99, "direct_absorption_at_589_nm_per_μm": 4.4, "efficiency_of_an_ideal_solar_cell_0.5_μm_thick_by_direct_absorption_percent": 26.4}, "structure": {"cell": {"a": 6.186, "c": 12.307}, "sites": [["Cd", "8d", 0.2867, 0.25, 0.125], ["Te", "4a", 0, 0, 0], ["S", "4b", 0, 0, 0.5]], "relaxed_in": "r²SCAN+rVV10", "starting_structure": "a calculated one from the Alexandria database"}, "ground_state": {"method": "r²SCAN+rVV10", "program": "dft", "energy_above_hull_meV_per_atom": 19, "magnetic_order": "none"}, "notes_on_the_results": {"notes": ["Every transition is moved up by 0.46 eV, which makes the least direct gap 1.64 eV, as in HSE06. That is also its band gap.", "The transition across r²SCAN+rVV10's least direct gap, at Γ, is allowed: its Kane energy 2|p|²/m is 3.2 eV, as a mean over polarisations (0.00 across c and 9.7 along c). Another strong transition lies only 0.14 eV higher, and isn't counted.", "Some polarisation reaches 1 per μm at 1.67 eV, and at 1.80 eV all of them do, a spread of 0.14 eV. By axis, it is first reached at 1.80 eV across c and 1.67 eV along c.", "Up to 9 eV, the mean ε₂, smoothed, has a peak of 11 at 5.5 eV.", "Light of 589 nm lies above the direct gap, so the index there is the real part of a complex one, which we haven't tested and which can change fast with the wavelength. The mean index rises by 0.0075 from 656 to 486 nm, for an Abbe number of 240.1, which doesn't count, since the crystal absorbs at or near those wavelengths.", "Sunlight (AM1.5G) offers 24.4 mA/cm² above the band gap of 1.64 eV, of which a film 500 nm thick on a mirror, with no reflection at its front, absorbs 21.5. With only the radiative loss of a perfect absorber with that gap, a film's efficiency would be 26.4%.", "Spin–orbit coupling, which is left out, narrows the least direct gap by 0.14 eV, and may move the onsets by as much.", "The remaining notes are on the crystal's structure and ground state.", "Learned potentials relaxed some other structures of this formula and put them higher, and DFT didn't calculate them, so one may still be lower."]}, "run_times": {"this_property": ["HSE06 single point (8 atoms, 75 k-points): 21 s on 16 vCPUs (AMD EPYC).", "r²SCAN+rVV10 single point with independent-particle optics, 2 runs (8 atoms, 75 k-points): 34 s (1 k-point for the optics, 14 empty bands) and 2.6 min (42 empty bands) on 4 vCPUs (Intel Xeon).", "Together these used 18 vCPU-minutes."]}}